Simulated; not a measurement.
{"formula": "Sr2YRuO6", "space_group": "P2_1/c", "property": "lattice thermal conductivity", "of": {"temperature_K": 600}, "method": {"name": "the phonons' Boltzmann equation with three-phonon, four-phonon and isotope scattering but none by spins, and wave-like tunnelling between branches, on forces from r²SCAN", "program": "The DFT code, phono3py 4.13 and FourPhonon 1.3, with our own scripts for the force constants", "known_error": "In our test of r²SCAN near 300 K on 7 crystals with such strongly damped phonons, it was typically a factor of 1.4 from the measured value, and mostly too low. None of those was a metal or a magnet, or held hydrogen."}, "notes": ["The crystal is taken as perfectly ordered, and any mixing of its elements on one kind of site, as in a solid solution, would usually lower the conductivity, and greatly if their masses differ widely.", "The conductivity is a mean over directions, for the perfect lattice as it is at 0 K, whether or not that survives to this temperature.", "The force constants were fitted to the forces in 70 randomly displaced supercells, with Born charges found by perturbation theory with PBEsol+U, on the crystal as relaxed in that, with a U of 3.5 eV on Ru.", "The forces are those of the antiferromagnetic state that was calculated, at 0 K. Heat that the spins carry is left out, and so is their scattering of phonons. That scattering would lower the lattice's part, above all where the spins are disordered. In our test at 300 K, MnF₂, MnO and MnTe, and NiO and Fe₂O₃ with a U, came out at 0.7 to 1.4 times their measured conductivities, but Cr₂O₃ at 3.4 times.", "The strongest bonds set the cubic forces' share, which says little of a loosely held atom.", "The carriers' medians are weighted by the heat that each mode carries, and that of the free path needn't be the product of the other two. These medians follow whichever modes still carry the heat, so more scattering can raise them.", "Branches are counted from the lowest at each wavevector.", "The phonons' mesh has 405 wavevectors, and a listed mode's share of the heat is that of all its equivalent wavevectors together. The modes nearest Γ also stand for the longer waves that the mesh misses, so their shares, and those of the lowest frequencies, depend on the mesh. The four-phonon rates are sampled at random, so the lifetime and share of a mode that is scattered mostly that way can be far off.", "Tunnelling between branches is in the conductivity, and is left out of the shares of the heat and of the medians.", "The grains' walls are taken to scatter every phonon. The values by axis within one grain have the bulk crystal's tunnelling.", "An element's sites are numbered in the order in which the structure lists them.", "The heat capacity and the diffusivity too are the vibrations' alone.", "Wavevectors q are in the reciprocal axes of the conventional cell.", "The remaining notes are on the crystal's structure and ground state.", "r²SCAN can choose the wrong magnetic order, or give one to a crystal that really has none."], "caution": "Some of these results are doubtful; see the notes after them.", "structure": {"cell": {"a": 5.767, "b": 5.808, "c": 9.969, "beta": 124.98}, "sites": [["Sr", "4e", 0.2585, 0.0338, 0.7508], ["Y", "2a", 0, 0, 0], ["Ru", "2d", 0.5, 0, 0.5], ["O", "4e", 0.1944, 0.0176, 0.2667], ["O", "4e", 0.2694, 0.6999, 0.0375], ["O", "4e", 0.3425, 0.2302, 0.0394]], "relaxed_in": "r²SCAN", "starting_structure": "a calculated one from the Materials Project"}, "values": {"conductivity_W_per_m_K": 1.8, "conductivity_by_axis_W_per_m_K": {"a": 1.7, "b": 1.7, "c": 1.8}, "principal_conductivities_W_per_m_K": [1.7, 1.7, 1.9], "isotopically_pure_conductivity_W_per_m_K": 1.8, "conductivity_in_100_nm_grains_W_per_m_K": 1.6, "conductivity_by_axis_within_one_100_nm_grain_W_per_m_K": {"a": 1.5, "b": 1.5, "c": 1.6}, "frequency_below_which_heat_is_carried_in_100_nm_grains_cm-1": {"50%": 66, "90%": 226}, "percent_of_heat_by_the_lowest_three_branches_in_100_nm_grains": 63, "lattice_thermal_diffusivity_mm2_per_s": 0.63, "isochoric_heat_capacity_MJ_per_m3_K": 2.86, "heat_carriers": {"median_free_path_nm": 11, "median_speed_km_per_s": 3.0, "median_lifetime_ps": 3.4, "percent_of_heat_capacity_that_carries_half_the_heat": 0.42}, "frequency_below_which_heat_is_carried_cm-1": {"50%": 61, "90%": 208}, "percent_of_heat_by_frequency_cm-1": {"0 to 50": 39, "50 to 100": 33, "100 to 150": 9, "150 to 200": 8, "200 to 250": 3, "250 to 300": 2, "300 to 350": 1, "over 350": 4}, "percent_of_heat_by_branch": {"1": 23, "2": 21, "3": 24, "4": 1, "5": 2, "6": 0, "7 to 60": 27}, "modes_that_carry_the_most_heat": [{"branch": 3, "at": "q = (0, 0, 1/5)", "equivalent_wavevectors": 2, "frequency_cm-1": 56, "speed_km_per_s": 6.4, "lifetime_ps": 7.2, "percent_of_heat": 3.6}, {"branch": 3, "at": "q = (1/9, 0, −1/5)", "equivalent_wavevectors": 2, "frequency_cm-1": 47, "speed_km_per_s": 6.2, "lifetime_ps": 8.1, "percent_of_heat": 3.5}, {"branch": 3, "at": "q = (0, 1/9, 0)", "equivalent_wavevectors": 2, "frequency_cm-1": 40, "speed_km_per_s": 6.0, "lifetime_ps": 9.5, "percent_of_heat": 3.4}, {"branch": 3, "at": "q = (0, 1/9, 1/5)", "equivalent_wavevectors": 4, "frequency_cm-1": 66, "speed_km_per_s": 5.9, "lifetime_ps": 4.3, "percent_of_heat": 2.9}, {"branch": 3, "at": "q = (1/9, 0, 0)", "equivalent_wavevectors": 2, "frequency_cm-1": 49, "speed_km_per_s": 5.9, "lifetime_ps": 7.1, "percent_of_heat": 2.9}, {"branch": 3, "at": "q = (1/9, 1/9, −1/5)", "equivalent_wavevectors": 4, "frequency_cm-1": 64, "speed_km_per_s": 6.0, "lifetime_ps": 4.3, "percent_of_heat": 2.9}, {"branch": 2, "at": "q = (0, 1/9, 0)", "equivalent_wavevectors": 2, "frequency_cm-1": 26, "speed_km_per_s": 3.9, "lifetime_ps": 16, "percent_of_heat": 2.4}, {"branch": 3, "at": "q = (1/9, 1/9, 0)", "equivalent_wavevectors": 4, "frequency_cm-1": 66, "speed_km_per_s": 6.0, "lifetime_ps": 3.3, "percent_of_heat": 2.2}], "heat_capacity_weighted_anharmonic_linewidth_percent_of_frequency": 6.0, "cubic_forces_at_classical_thermal_displacements_percent_of_harmonic": 21, "four_phonon_percent_of_heat_carrying_phonons_scattering": 17, "tunnelling_percent_of_conductivity": 31}, "ground_state": {"method": "r²SCAN", "program": "dft", "energy_above_hull_meV_per_atom": 0, "magnetic_order": "antiferromagnetic"}, "notes_on_the_results": {"notes": ["The direction of the lowest principal value lies 10° from a.", "The conductivity would be 15% higher without four-phonon scattering, and unchanged in the relaxation-time approximation.", "Our own correction for the longest sound waves, which phono3py's mesh samples poorly, gives 12% of the conductivity.", "Tunnelling isn't calculated again for the mean values without four-phonon scattering, with one isotope of each element and in grains, but is held at 0.56 W/(m K).", "By the fitted force constants, the lowest optical mode at Γ is 89 cm⁻¹, with 68% of its kinetic energy on Sr, 12% on O and 11% on Y; and the lowest mode of the waves that double the cell, at q = (1/2, 0, 0), is 61 cm⁻¹, with 54% of its kinetic energy on Sr, 28% on O (16% on O1) and 18% on Y.", "At 600 K its phonons are strongly damped. Heat then also shifts their frequencies, which is left out, and can change the value by a third or more.", "A separate calculation of its harmonic spectrum, by frozen waves, found no imaginary mode at its own wavevectors.", "The remaining notes are on the crystal's structure and ground state.", "Without a U, the gap in r²SCAN of a compound with moments on an open d shell can be several times too narrow.", "The ground state leaves out spin–orbit coupling, which is strong on Ru, and can change or remove the moments, and with them the order and any gap."]}, "run_times": {"this_property": ["Drawing of randomly displaced supercells: 2 s on 4 vCPUs (Intel Xeon).", "r²SCAN single point, 74 runs (spin-polarised): from 17 s (60 atoms, 6 k-points) to 99 s (100 atoms, 2×2×2 k-mesh) on 16 vCPUs, summing to 55 min.", "PBEsol+U single point (20 atoms, 36 k-points, spin-polarised): 26 s on 4 vCPUs (Intel Xeon).", "PBEsol+U single point (20 atoms, 150 k-points, spin-polarised): 24 s on 16 vCPUs (AMD EPYC).", "PBEsol+U relaxation (20 atoms, 36 k-points, spin-polarised, 5 steps): 13 s on 16 vCPUs (AMD EPYC).", "PBEsol+U single point with band energies, 2 runs (20 atoms, 150 k-points, spin-polarised): 27 s (bands at 29 k-points) and 35 s (bands at 147 k-points) on 16 vCPUs (AMD EPYC).", "PBEsol+U DFPT permittivity and Born charges with their ground state (20 atoms, 96 k-points, 384-point k-mesh for the field's response in a reduced basis, spin-polarised): 6.8 min on 32 vCPUs (AMD EPYC).", "phono3py and FourPhonon, phonon Boltzmann transport with three-phonon scattering and randomly sampled four-phonon processes, after a fit of force constants to given forces (20 atoms, 405 three-phonon q-points): 6.4 min on 16 vCPUs (Intel Xeon).", "Together these used 20 vCPU-hours."]}}